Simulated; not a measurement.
{"material": "amorphous Nb₃₅La₃₄Zr₃₁ oxide", "nominal_atomic_percent": {"La": 11.31, "Nb": 11.65, "O": 66.72, "Zr": 10.32}, "how_its_cells_were_made": "The learned potential PET-MAD-S 1.6 cooled 6 melts of about 99 atoms (starting temperature 3800 to 4400 K) at 83 to 98 K/ps, with its pressure corrected to DFT's, to 45% of their starting temperature, and then to 300 K in a few ps. VASP, in r²SCAN+rVV10 without spin, then relaxed each glass's atoms and volume at 0 K. Springs kept the hot anions from pairing. So fast a quench leaves more disorder than a real glass has, and the composition may really crystallise or unmix.", "cell": "Number 6 of 6. One cell's values scatter about the glass's.", "atoms_in_the_cell": {"La": 11, "Nb": 11, "O": 64, "Zr": 10}, "structure": {"method": "A learned potential's quench, last relaxed in r²SCAN+rVV10 by our DFT code.", "cubic_cell_side_angstrom": 10.928, "positions_angstrom": {"La": [[2.08, 4.15, 9.46], [9.26, 5.67, 3.12], [6.94, 7.47, 8.12], [1.24, 3.36, 2.44], [2.2, 10.74, 0.67], [8.53, 2.47, 4.79], [6.09, 6.48, 4.61], [9.23, 8.73, 0.17], [6.78, 0.11, 9.91], [2.81, 0.68, 7.94], [9.33, 5.15, 9.69]], "Nb": [[5.3, 3.47, 3.17], [5.54, 8.88, 2.17], [1.9, 7.43, 7.3], [5.9, 4.03, 7.74], [0.32, 3.9, 6.43], [0.78, 6.53, 0.84], [9.98, 10.04, 7.95], [4.59, 2.53, 0.11], [3.61, 7.46, 10.38], [3.97, 8.92, 5.51], [6.01, 0.96, 6.37]], "O": [[6.53, 9.46, 0.73], [10.78, 2.28, 5.58], [1.62, 4.25, 5.01], [0.23, 1.11, 0.99], [6.74, 7.0, 2.29], [7.06, 2.53, 6.98], [1.67, 8.27, 1.61], [6.83, 4.77, 9.21], [4.61, 7.46, 1.13], [7.12, 4.12, 3.53], [7.51, 0.28, 5.39], [4.68, 10.7, 5.27], [2.04, 3.17, 7.28], [5.49, 2.14, 4.62], [9.93, 0.25, 4.18], [10.88, 10.14, 9.65], [0.63, 10.86, 6.91], [1.45, 1.59, 9.56], [10.04, 7.09, 1.64], [5.59, 4.18, 1.29], [8.95, 6.54, 7.8], [4.53, 4.83, 4.2], [4.16, 10.21, 2.22], [4.58, 2.16, 7.11], [4.89, 1.83, 2.06], [4.17, 7.96, 3.78], [2.62, 6.01, 0.2], [8.36, 9.34, 8.86], [4.28, 4.73, 7.01], [9.75, 3.13, 2.67], [2.79, 6.63, 8.7], [8.38, 7.33, 4.73], [7.8, 1.51, 2.56], [7.79, 7.07, 10.38], [5.25, 6.91, 9.69], [0.28, 8.33, 7.51], [9.09, 9.59, 2.45], [5.46, 8.08, 6.25], [6.55, 9.23, 3.72], [0.13, 7.71, 4.51], [1.81, 0.85, 2.99], [6.72, 5.29, 6.63], [2.72, 7.19, 5.59], [8.12, 5.03, 1.01], [5.8, 10.71, 7.76], [9.2, 9.14, 6.31], [0.03, 7.12, 10.16], [3.33, 2.9, 3.55], [4.46, 3.59, 9.49], [9.21, 2.9, 10.65], [9.34, 0.86, 8.23], [8.85, 0.28, 0.19], [0.76, 5.92, 6.93], [2.99, 9.15, 7.17], [3.07, 9.17, 10.03], [2.82, 2.98, 0.63], [9.77, 4.87, 5.47], [0.39, 4.68, 0.4], [6.57, 2.2, 10.78], [10.7, 3.76, 8.3], [4.24, 0.82, 10.32], [2.62, 1.36, 5.47], [1.21, 5.84, 2.75], [2.23, 9.67, 4.52]], "Zr": [[3.35, 3.45, 5.68], [9.53, 0.62, 2.13], [3.75, 0.84, 3.63], [6.39, 6.12, 0.52], [7.85, 3.06, 1.19], [0.91, 0.35, 4.99], [8.45, 9.5, 4.41], [10.38, 1.41, 9.95], [1.85, 7.62, 3.6], [9.94, 7.05, 6.19]]}}, "density": {"method": "The volume that VASP's r²SCAN+rVV10 gave after the learned potential's quench.", "known_error": "It was 4% from the measured density (root mean square) in 45 oxide glasses and dense films.", "g_per_cm3": 5.71}, "thermal_conductivity": {"method": "Calculated by the harmonic theory of Allen and Feldman, in r²SCAN+rVV10 without spin, by our plane-wave PAW DFT code. That relaxed the cell's atoms again at its volume, to 0.003 eV/Å, and found its force constants by perturbation theory, at 500 eV and Γ. They were interpolated to 4×4×4 wavevectors, with the long-ranged forces of the Born charges. A mode's diffusivity sums its couplings to the others by the heat flux, and we gave that sum's delta function a Gaussian's standard deviation of 1.1 meV, which is four spacings of the lower half of the modes. The modes have Bose–Einstein statistics, and the structure is frozen at every temperature. Anharmonicity, the long free paths of sound waves, any electrons' heat and a film's interfaces are left out.", "known_error": "It usually reads low, and it failed its check on films. For about 55 bulk oxide glasses at room temperature, it gave a median 0.8 of the measured value, and 0.65 to 1.1 for eight in ten. About a quarter of those were measured as diffusivities, which we multiplied by our own heat capacities. For 19 oxide and nitride films the median was 0.8 too, but that range was 0.5 to 1.6, and it predicted the changes between one laboratory's films no better than assuming none. In–Zn and In–Ga–Zn oxides read 0.45 to 0.75, and no oxide of Hf or Zr could be checked. Other temperatures are nearly unchecked, and the cold values can be much lower still, as Si₃N₄'s was at 100 K.", "cautions": ["Some of these results are doubtful; see the notes after them."], "at_300_k_w_per_m_k": 0.824, "along_x_y_and_z_at_300_k_w_per_m_k": [0.802, 0.806, 0.863], "by_temperature_w_per_m_k": {"100 K": 0.435, "150 K": 0.585, "200 K": 0.693, "250 K": 0.769, "300 K": 0.824, "400 K": 0.891, "500 K": 0.928, "600 K": 0.95}, "notes_on_the_results": {"cautions": ["In this cell, some interpolated modes away from Γ are imaginary, and are left out."]}}, "dielectric_response": {"method": "Perturbation theory in r²SCAN+rVV10 by our DFT code, on a shifted 2×2×2 mesh, with the ions' part from the harmonic modes at Γ. One soft mode can dominate that part in a cell.", "known_error": "These weren't themselves checked against measurements. In 356 oxide cells both constants were a median 2% above those of a method in VASP, whose static constant erred by about 25% against measured oxides. That one was 1.6 to 1.8 times too high for five of nine films with much La or Zr, and only 0.4 to 0.6 of the four highest measured constants, those of Nb₂O₅, SrTa₂O₆, LaLuO₃ and a bismuth borate.", "electronic_dielectric_constant": 4.68, "static_dielectric_constant": 37.0, "mean_born_charges_e": {"La": 4.43, "Nb": 5.93, "O": -2.58, "Zr": 5.11}}, "run_times": ["r²SCAN+rVV10 relaxation, perturbation theory with a field and Allen–Feldman sums in our DFT code (96 atoms): 538 s on 16 vCPUs (AMD EPYC)."]}